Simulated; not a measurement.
{"material": "CaPb₃ on AlSb(001)", "family": "metallic compounds on III–V and II–VI semiconductors", "design": {"semiconductor": "AlSb", "face": "(001)", "contact": "CaPb3"}, "name": "CaPb₃ on AlSb(001)", "semiconductor": "AlSb", "semiconductor_face": "(001)", "contact": "CaPb3", "contact_structure": "relaxed from COD 5910096", "contact_space_group": "Pm-3m", "spin": "none, so any magnetic order is left out", "terminating_element": null, "segregated_element": null, "method": "Periodic cells of alternating semiconductor and contact, each with two interfaces and its own orientation of the contact, which takes the strain. The learned potential PET-MAD chose each cell's endings and arrangement. Our DFT code then relaxed all but the semiconductor's middle in r²SCAN (PAW, 480 eV). A barrier joins r²SCAN's Fermi level to the bulk's HSE06 band edges through the electrostatic potential in that middle, with spin–orbit coupling in the valence edge. It and the interface energy are means of the cell's two interfaces. The interface energy is against the bulk semiconductor and the strained contact, whose strain energy is the learned potential's, at the chemical potentials given, which are in the middle of any range that is left free, and against the pure element for any added atoms. That with no reservoir has each cell at the potentials that favour it least, of those that the two crystals allow. A relaxation has settled once its forces are under 0.12 eV/Å and the next step promises under 0.03 eV, or once they are under 0.35 eV/Å and two steps have gained under 0.03 eV.", "check_against_measurements": {"summary": "This method failed its comparison with measurements on such contacts. Against 47 published barriers of cleanly laid contacts on III–V crystals, nearly all pure metals and two on an antimony-covered face, it was 0.30 eV off (root mean square), and 0.19 eV too low on average. The difference between two contacts on one crystal was 0.22 eV off, which is worse than the 0.17 eV of predicting none, though the difference between two semiconductors under one metal did beat that. These compounds, the ordered alloys and interface energies are unchecked. So these values are this method's, and aren't known to be a real contact's.", "properties": {}}, "notes": ["every interface is clean and at 0 K; the search lets the outer 3 to 4 Å of each crystal mix, which for a reactive metal can take up most or all of the contact, as that may be only 11 Å thick", "the search is short and can miss the lowest arrangement, and the barriers have no image lowering or band bending", "the k-mesh is shifted to leave out the zone's centre, so states at a band's very edge aren't sampled; a negative barrier means that the Fermi level lies in the band, and its size is rough", "VASP supplied the band edges' small steps from the k-mesh to the true extrema, and the spin–orbit shift"], "caution": "Some of these results are doubtful; see the notes after them.", "electron_barrier_eV": 0.6, "hole_barrier_eV": 0.97, "hse06_band_gap_eV": 1.57, "interface_energy_J_per_m2": 0.03, "interface_energy_with_no_reservoir_J_per_m2": 0.57, "values_are": "means over the cells", "cells_without_a_result": 0, "barrier_standard_error_eV": 0.14, "barrier_standard_error_is": "from the 0.14 eV by which such a contact's cells usually scatter", "chemical_potentials_against_the_elements_eV": {"Al": -0.27, "Sb": -0.27, "Ca": -0.8, "Pb": -0.27}, "cells": [{"contact_face": "(100)", "contact_strains_percent": [-0.6, -0.6], "area_angstrom2": 95.5, "formula": "Al36Ca19Pb37Sb40", "electron_barrier_eV": 0.6, "hole_barrier_eV": 0.97, "interface_energy_J_per_m2": 0.03, "rough_electron_barriers_at_the_semiconductors_upper_and_lower_faces_from_the_field_in_its_middle_eV": [0.66, 0.54], "k_mesh": [4, 4, 1], "largest_force_eV_per_angstrom": 0.068, "relaxation_settled": true, "thickest_mixed_layer_angstrom": 1.9, "contact_atoms": 56, "contact_atoms_over_3.6_angstrom_from_the_semiconductors": 38, "structure_from_the_learned_potential": {"lattice_angstrom": [[4.37, 8.74, 0.0], [-8.74, 4.37, 0.0], [0.054, -3.366, 41.481]], "species": ["Pb", "Pb", "Pb", "Pb", "Pb", "Pb", "Pb", "Pb", "Pb", "Al", "Ca", "Ca", "Ca", "Ca", "Ca", "Sb", "Sb", "Sb", "Sb", "Sb", "Al", "Al", "Al", "Al", "Al", "Sb", "Sb", "Sb", "Sb", "Sb", "Al", "Al", "Al", "Al", "Al", "Sb", "Sb", "Sb", "Sb", "Sb", "Al", "Al", "Al", "Al", "Al", "Sb", "Sb", "Sb", "Sb", "Sb", "Al", "Al", "Al", "Al", "Al", "Sb", "Sb", "Sb", "Sb", "Sb", "Al", "Al", "Al", "Al", "Al", "Sb", "Sb", "Sb", "Sb", "Sb", "Al", "Al", "Al", "Al", "Al", "Sb", "Sb", "Sb", "Sb", "Sb", "Al", "Al", "Al", "Al", "Al", "Sb", "Sb", "Sb", "Sb", "Sb", "Ca", "Ca", "Ca", "Ca", "Ca", "Pb", "Pb", "Ca", "Pb", "Pb", "Pb", "Pb", "Pb", "Pb", "Pb", "Pb", "Pb", "Pb", "Ca", "Pb", "Ca", "Pb", "Ca", "Pb", "Ca", "Pb", "Pb", "Pb", "Pb", "Pb", "Pb", "Pb", "Pb", "Pb", "Ca", "Pb", "Ca", "Pb", "Ca", "Pb", "Ca", "Pb"], "cartesian_positions_angstrom": [[0.232, 0.747, -14.407], [-4.516, 6.542, -14.463], [-0.067, 3.983, -14.253], [-3.463, 2.546, -14.47], [-2.571, 10.402, -14.372], [-1.367, 7.352, -14.166], [-5.763, 9.536, -14.153], [1.775, 8.226, -13.749], [-5.994, 4.295, -12.85], [-2.483, 4.763, -12.993], [0.042, 2.153, -11.222], [-4.329, 10.973, -11.319], [0.031, 6.504, -11.221], [0.039, 10.842, -11.136], [-4.378, 6.61, -11.014], [-2.18, 8.751, -10.215], [-6.53, 8.761, -10.238], [-2.193, 4.333, -10.185], [2.2, 8.715, -10.205], [-6.6, 4.367, -9.902], [0.103, 4.375, -8.524], [-4.353, 8.788, -8.524], [-0.017, 8.712, -8.534], [4.239, 8.732, -8.423], [-4.346, 4.362, -8.427], [-4.356, 2.147, -6.966], [-4.36, 6.59, -6.972], [-4.377, 10.916, -6.936], [-0.011, 2.21, -6.964], [-0.002, 6.549, -6.978], [2.185, 6.555, -5.408], [-2.185, 2.185, -5.408], [-2.185, 6.555, -5.408], [-2.185, 10.925, -5.408], [-6.555, 6.555, -5.408], [2.185, 8.74, -3.863], [-2.185, 4.37, -3.863], [-2.185, 8.74, -3.863], [-6.555, 4.37, -3.863], [2.185, 4.37, -3.863], [-4.37, 8.74, -2.318], [0.0, 0.0, -2.318], [0.0, 4.37, -2.318], [0.0, 8.74, -2.318], [-4.37, 4.37, -2.318], [-4.37, 10.925, -0.772], [0.0, 2.185, -0.772], [0.0, 6.555, -0.772], [-4.37, 2.185, -0.772], [-4.37, 6.555, -0.772], [-2.185, 6.555, 0.772], [-2.185, 10.925, 0.772], [-6.555, 6.555, 0.772], [2.185, 6.555, 0.772], [-2.185, 2.185, 0.772], [-2.185, 8.74, 2.318], [-6.555, 4.37, 2.318], [2.185, 4.37, 2.318], [2.185, 8.74, 2.318], [-2.185, 4.37, 2.318], [0.0, 4.37, 3.863], [0.0, 8.74, 3.863], [-4.37, 4.37, 3.863], [-4.37, 8.74, 3.863], [-4.37, 13.11, 3.863], [0.0, 6.555, 5.408], [-4.37, 2.185, 5.408], [-4.37, 6.555, 5.408], [-4.37, 10.925, 5.408], [0.0, 2.185, 5.408], [-6.558, 6.516, 6.915], [2.18, 6.591, 6.917], [-2.183, 2.204, 6.941], [-2.18, 6.556, 6.968], [-2.188, 10.893, 6.949], [-6.538, 8.74, 8.406], [-6.664, 4.347, 8.468], [2.241, 8.761, 8.478], [-2.201, 4.368, 8.538], [-2.105, 8.728, 8.564], [-4.524, 4.34, 9.983], [-4.398, 8.756, 9.965], [0.095, 4.333, 10.002], [0.174, 8.802, 10.101], [4.327, 8.713, 10.13], [-4.502, 6.533, 11.621], [0.164, 6.544, 11.683], [-4.404, 2.257, 11.744], [-4.306, 10.917, 11.719], [-0.051, 2.145, 11.734], [-2.179, 4.47, 12.024], [-2.175, 8.636, 12.195], [-6.451, 8.757, 12.596], [-6.615, 4.337, 13.135], [-2.516, 1.658, 14.322], [3.066, 7.242, 14.575], [0.547, 2.98, 14.845], [-0.258, 6.308, 14.885], [-3.542, 5.254, 14.82], [-1.322, 9.481, 15.108], [-5.804, 6.254, 16.776], [-0.288, 0.72, 16.937], [-3.615, 10.679, 16.861], [2.042, 5.124, 17.01], [-4.658, 3.03, 16.977], [-2.616, 7.35, 17.129], [-1.473, 4.02, 17.192], [0.89, 8.452, 17.216], [-0.278, 6.24, 19.633], [-1.377, 9.541, 19.699], [-4.689, 8.424, 19.567], [3.012, 7.305, 19.824], [-2.471, 1.845, 19.644], [-3.591, 5.147, 19.818], [-6.848, 4.061, 19.5], [0.781, 2.958, 19.64], [-2.479, 7.352, 22.077], [0.756, 8.432, 22.13], [1.873, 5.1, 22.11], [-3.524, 10.585, 22.1], [-4.676, 2.927, 22.122], [-1.351, 4.006, 22.095], [-0.257, 0.782, 22.101], [-5.785, 6.23, 22.09], [-0.34, 6.171, 24.539], [-1.402, 9.497, 24.94], [-4.703, 8.408, 24.553], [2.975, 7.322, 24.512], [-2.382, 1.829, 24.611], [-3.617, 5.174, 24.549], [-6.879, 4.077, 24.586], [0.847, 3.002, 24.955]]}, "structure_relaxed_in_r2scan": {"lattice_angstrom": [[4.37, 8.74, 0.0], [-8.74, 4.37, 0.0], [0.072, -3.388, 41.447]], "species": ["Pb", "Pb", "Pb", "Pb", "Pb", "Pb", "Pb", "Pb", "Pb", "Al", "Ca", "Ca", "Ca", "Ca", "Ca", "Sb", "Sb", "Sb", "Sb", "Sb", "Al", "Al", "Al", "Al", "Al", "Sb", "Sb", "Sb", "Sb", "Sb", "Al", "Al", "Al", "Al", "Al", "Sb", "Sb", "Sb", "Sb", "Sb", "Al", "Al", "Al", "Al", "Al", "Sb", "Sb", "Sb", "Sb", "Sb", "Al", "Al", "Al", "Al", "Al", "Sb", "Sb", "Sb", "Sb", "Sb", "Al", "Al", "Al", "Al", "Al", "Sb", "Sb", "Sb", "Sb", "Sb", "Al", "Al", "Al", "Al", "Al", "Sb", "Sb", "Sb", "Sb", "Sb", "Al", "Al", "Al", "Al", "Al", "Sb", "Sb", "Sb", "Sb", "Sb", "Ca", "Ca", "Ca", "Ca", "Ca", "Pb", "Pb", "Ca", "Pb", "Pb", "Pb", "Pb", "Pb", "Pb", "Pb", "Pb", "Pb", "Pb", "Ca", "Pb", "Ca", "Pb", "Ca", "Pb", "Ca", "Pb", "Pb", "Pb", "Pb", "Pb", "Pb", "Pb", "Pb", "Pb", "Ca", "Pb", "Ca", "Pb", "Ca", "Pb", "Ca", "Pb"], "cartesian_positions_angstrom": [[0.245, 0.742, -14.438], [-4.577, 6.579, -14.555], [-0.096, 3.979, -14.284], [-3.436, 2.515, -14.512], [-2.575, 10.435, -14.42], [-1.397, 7.348, -14.193], [-5.794, 9.57, -14.241], [1.764, 8.17, -13.761], [-5.899, 4.269, -12.888], [-2.531, 4.774, -13.003], [0.038, 2.153, -11.297], [-4.339, 10.972, -11.391], [0.04, 6.491, -11.281], [0.063, 10.817, -11.195], [-4.381, 6.594, -11.055], [-2.18, 8.739, -10.183], [-6.527, 8.757, -10.191], [-2.18, 4.323, -10.154], [2.21, 8.714, -10.142], [-6.61, 4.361, -9.909], [0.086, 4.369, -8.513], [-4.352, 8.783, -8.518], [-0.011, 8.713, -8.522], [4.263, 8.745, -8.407], [-4.355, 4.36, -8.441], [-4.36, 2.152, -6.95], [-4.361, 6.584, -6.958], [-4.377, 10.916, -6.92], [-0.008, 2.215, -6.928], [0.0, 6.546, -6.959], [2.185, 6.555, -5.408], [-2.185, 2.185, -5.408], [-2.185, 6.555, -5.408], [-2.185, 10.925, -5.408], [-6.555, 6.555, -5.408], [2.185, 8.74, -3.863], [-2.185, 4.37, -3.863], [-2.185, 8.74, -3.863], [-6.555, 4.37, -3.863], [2.185, 4.37, -3.863], [-4.37, 8.74, -2.318], [0.0, 0.0, -2.318], [0.0, 4.37, -2.318], [0.0, 8.74, -2.318], [-4.37, 4.37, -2.318], [-4.37, 10.925, -0.772], [0.0, 2.185, -0.772], [0.0, 6.555, -0.772], [-4.37, 2.185, -0.772], [-4.37, 6.555, -0.772], [-2.185, 6.555, 0.772], [-2.185, 10.925, 0.772], [-6.555, 6.555, 0.772], [2.185, 6.555, 0.772], [-2.185, 2.185, 0.772], [-2.185, 8.74, 2.318], [-6.555, 4.37, 2.318], [2.185, 4.37, 2.318], [2.185, 8.74, 2.318], [-2.185, 4.37, 2.318], [0.0, 4.37, 3.863], [0.0, 8.74, 3.863], [-4.37, 4.37, 3.863], [-4.37, 8.74, 3.863], [-4.37, 13.11, 3.863], [0.0, 6.555, 5.408], [-4.37, 2.185, 5.408], [-4.37, 6.555, 5.408], [-4.37, 10.925, 5.408], [0.0, 2.185, 5.408], [-6.558, 6.524, 6.934], [2.177, 6.58, 6.928], [-2.184, 2.201, 6.96], [-2.176, 6.553, 6.983], [-2.184, 10.895, 6.966], [-6.548, 8.745, 8.41], [-6.66, 4.349, 8.466], [2.229, 8.747, 8.469], [-2.203, 4.368, 8.529], [-2.094, 8.727, 8.547], [-4.515, 4.35, 9.984], [-4.388, 8.778, 9.948], [0.077, 4.316, 10.009], [0.172, 8.793, 10.11], [4.317, 8.718, 10.125], [-4.492, 6.562, 11.572], [0.138, 6.532, 11.668], [-4.393, 2.259, 11.721], [-4.317, 10.909, 11.679], [-0.059, 2.141, 11.711], [-2.194, 4.483, 12.095], [-2.187, 8.656, 12.211], [-6.45, 8.777, 12.617], [-6.594, 4.364, 13.118], [-2.508, 1.678, 14.368], [3.061, 7.253, 14.786], [0.58, 3.052, 14.907], [-0.261, 6.318, 14.918], [-3.534, 5.139, 14.984], [-1.318, 9.474, 15.107], [-5.804, 6.276, 16.862], [-0.262, 0.743, 16.924], [-3.584, 10.601, 16.954], [1.966, 5.103, 17.097], [-4.666, 2.958, 17.065], [-2.579, 7.362, 17.155], [-1.444, 4.012, 17.253], [0.872, 8.454, 17.246], [-0.275, 6.233, 19.628], [-1.365, 9.505, 19.756], [-4.696, 8.422, 19.566], [3.009, 7.326, 19.779], [-2.467, 1.85, 19.629], [-3.595, 5.153, 19.782], [-6.849, 4.061, 19.465], [0.78, 2.964, 19.671], [-2.486, 7.334, 22.065], [0.782, 8.438, 22.129], [1.888, 5.136, 22.085], [-3.556, 10.611, 22.082], [-4.668, 2.965, 22.12], [-1.402, 4.029, 22.052], [-0.278, 0.765, 22.061], [-5.765, 6.213, 22.063], [-0.328, 6.184, 24.492], [-1.435, 9.525, 24.926], [-4.701, 8.407, 24.509], [3.006, 7.309, 24.417], [-2.37, 1.827, 24.597], [-3.618, 5.18, 24.467], [-6.898, 4.098, 24.536], [0.858, 3.037, 24.959]]}}], "notes_on_the_results": {"notes": ["in cell 1 the two interfaces together are rich in the semiconductor's anions, as the search could choose among a face's endings and add atoms; a real contact with fewer to draw on could have another barrier", "in its cell the two crystals have mixed, so the interface isn't abrupt: the barrier there is that of the mixed layer found, and not of the contact's own crystal and face, and the interface energy includes the heat of that reaction, as far as this thin cell and short search let it go", "the search could add or remove atoms at the chemical potentials given, as if from a reservoir, and the interface energy includes what that gained; had the two crystals been their only source, with pure elements left over, the same cells would give 0.57 J/m², or less if those elements reacted in turn"]}, "run_times": ["structure search with the learned potential PET-MAD (132 atoms): 815 s on 16 vCPUs (AMD EPYC).", "r²SCAN relaxation in our DFT code (132 atoms): 192 s on 16 vCPUs (AMD EPYC).", "r²SCAN single point in our DFT code (132 atoms): 367 s on 60 vCPUs (AMD EPYC)."]}